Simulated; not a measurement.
{"formula": "Na5NdW4O16", "space_group": "I4_1/a", "property": "relaxed structure and formation energy", "method": {"name": "r²SCAN", "program": "our DFT code", "known_error": "On compounds of trivalent lanthanides with 4f in the core in our tests, it missed measured volumes by 1.5% and five formation enthalpies by 0.1 eV per atom on average. Its competing phases and elements may have used any of our builds. Put on one zero, their energies agreed within 0.13 meV per atom in nine of ten, but about one magnetic run in fifty ended in another state."}, "notes": ["A learned potential took the relaxation's first steps, and DFT finished it. No distortion of lower symmetry was looked for, except any that an order of spins or orbitals brings, so the crystal may be unstable against one.", "The values with spin–orbit coupling rest on a further run, with no atom moved. All the others leave it out. In our tests on six compounds, our DFT code and VASP differed by 0.01 eV per atom on average in the coupling's effect on the formation energy.", "The hull is built from a list of measured and predicted phases of these elements, in the same method. Most of those were relaxed by a learned potential and then loosely by DFT, which in a few left the potential's cell as it was.", "A label such as Na1 counts that element's sites, in the structure's order.", "The formation energy is relative to bcc Na, double hcp Nd, bcc W and O₂ molecules.", "Our list of phases has no other structure of this formula, so none was compared.", "Nd is calculated as trivalent, with its 4f electrons held in the core, so their moment and levels are left out. Its PAW file is pslibrary's, regenerated with an added f projector that was set by agreement with VASP.", "Holding 4f in the core leaves false steps in formation energy from one lanthanide to the next. In our tests against measurement, and relative to La₂O₃, the sesquioxides in plain r²SCAN are bound too weakly by 0.4 eV for each Pr, 0.25 for Nd and 0.1 for Sm, and too strongly by up to 0.1 for Tb to Er and 0.2 for Tm. Gd's and Lu's, with 4f in the valence, are 0.15 and 0.2 too weak on that scale. The steps are smaller in alloys. The energy above the hull mostly cancels these steps. A frozen 4f shell overstates the lanthanides' contraction. In our r²SCAN tests against measured cells, insulators' volumes were typically 2% too large with Pr or Nd and 1 to 2% too small with Dy to Tm, against 0.5% too large with Y, La or Lu.", "The gap in r²SCAN is usually too narrow, but the 4f levels that are left out, above all Pr's and Tb's, can really lie inside a wide gap, and make the real one narrower still.", "Its values with spin–orbit coupling are our DFT code's without it, plus the changes that VASP finds in r²SCAN, since our DFT code can't add it with our PAW files that hold 4f electrons in the core."], "structure": {"origin_choice": 2, "cell": {"a": 11.567, "c": 11.387}, "sites": [["Na", "4a", 0, 0.25, 0.125], ["Na", "16f", 0.1217, 0.0452, 0.8422], ["Nd", "4b", 0, 0.25, 0.625], ["W", "16f", 0.0958, 0.0682, 0.3596], ["O", "16f", 0.0281, 0.3989, 0.2734], ["O", "16f", 0.0609, 0.3662, 0.7941], ["O", "16f", 0.0843, 0.4332, 0.561], ["O", "16f", 0.1832, 0.4659, 0.9852]], "relaxed_in": "r²SCAN", "before_relaxation": {"source": "a calculated one from the Materials Project", "space_group": "I4_1/a", "origin_choice": 2, "cell": {"a": 11.787, "c": 11.551}, "sites": [["Na", "4a", 0, 0.25, 0.125], ["Na", "16f", 0.121, 0.0449, 0.8421], ["Nd", "4b", 0, 0.25, 0.625], ["W", "16f", 0.0955, 0.0674, 0.3597], ["O", "16f", 0.0274, 0.3988, 0.2714], ["O", "16f", 0.0613, 0.365, 0.793], ["O", "16f", 0.0831, 0.4314, 0.5614], ["O", "16f", 0.183, 0.4669, 0.9847]]}}, "values": {"formation_energy_eV_per_atom": -2.516, "energy_above_hull_meV_per_atom": 5, "band_gap_eV": 5.21, "gap_is_direct": true, "least_direct_gap_eV": 5.21, "density_g_per_cm3": 5.45, "volume_Å3_per_atom": 14.65, "magnetic_order_without_4f_moments": "none", "formation_energy_with_spin_orbit_eV_per_atom": -2.5, "band_gap_with_spin_orbit_eV": 5.14, "least_direct_gap_with_spin_orbit_eV": 5.14, "dimensions_of_bonding": 3, "is_polar": false, "nearest_neighbours_Å": {"W–O": 1.76, "Na–O": 2.28, "Nd–O": 2.44}, "neighbours": {"Na1": "4 O at 2.43 Å [NaO₄ tetrahedron, angles 92 to 119°]", "Na2": "6 O at 2.28 to 2.57 Å", "Nd": "8 O (4 at 2.44 and 4 at 2.45 Å) [NdO₈ triangular dodecahedron]", "W": "4 O at 1.76 to 1.81 Å [WO₄ tetrahedron, angles 106 to 114°]", "O1": "1 W at 1.78 Å and 3 Na (1 at 2.40, 1 at 2.43 and 1 at 2.57 Å)", "O2 and O3": "1 W at 1.79 to 1.81 Å, 1 Na at 2.34 to 2.41 Å and 1 Nd at 2.44 to 2.45 Å", "O4": "1 W at 1.76 Å and 2 Na at 2.28 and 2.45 Å"}, "shortest_distances_of_other_pairs_Å": {"Na–W": 3.53, "Na–Na": 3.61, "Na–Nd": 3.7, "Nd–W": 3.84, "W–W": 3.96}, "lowest_mixture_of_other_formulas": [{"formula": "Na2WO4", "space_group": "Fd-3m", "share_of_atoms": 0.538, "formation_energy_eV_per_atom": -2.339, "structure_is_from": "the Materials Project"}, {"formula": "NaNdW2O8", "space_group": "I-4", "share_of_atoms": 0.462, "formation_energy_eV_per_atom": -2.732, "structure_is_from": "the Materials Project"}], "energy_above_that_mixture_meV_per_atom": 5}, "measured": ["Measured: density 5.43 g/cm³ (tetragonal, from lattice constants)."], "notes_on_the_results": {"notes": ["Through its 4 O, Na1 shares corners with 8 Na (Na–O–Na 100 to 116°) and 4 W. Through its 6 O, Na2 shares edges with 2 Na and 1 Nd, and corners with 2 Na (Na–O–Na 100 to 116°) and 6 W. Through its 8 O, Nd shares edges with 4 Na, and corners with 8 W. Through its 4 O, W shares corners with 7 Na and 2 Nd.", "The relaxed crystal is itself among the listed phases, one from the Materials Project, and the Materials Project or the COD lists a sample in its space group.", "No moments survive from a start with parallel spins.", "The band gap is direct, at Γ.", "In VASP's r²SCAN, the gap with spin–orbit coupling is 5.14 eV, against 5.21 eV without it."]}, "run_times": {"relaxation_and_ground_state": ["The learned potential PET-OMat, first guess at the structure, which DFT may not use (52 atoms): 10 s on 4 vCPUs (AMD EPYC).", "Our DFT code, r²SCAN single point, 2 runs (52 atoms): 16 s (16 k-points, spin-polarised) and 20 s (4×4×4 k-mesh) on 16 vCPUs (AMD EPYC).", "Our DFT code, r²SCAN relaxation (52 atoms, 16 k-points, 6 steps): 20 s on 16 vCPUs (AMD EPYC).", "Our DFT code, r²SCAN single point with band energies, 2 runs (52 atoms, 16 k-points): 10 s (bands at 3 k-points) and 23 s (bands at 33 k-points) on 16 vCPUs (AMD EPYC)."]}}